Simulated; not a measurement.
{"formula": "B8O", "space_group": "P2_1/m", "property": "band gap", "method": {"name": "HSE06, without phonons or spin–orbit coupling, but for the values that name the coupling", "program": "dft", "known_error": "In our tests on 150 semiconductors to which it gave 1 to 4 eV, HSE06 missed the measured gap by 0.3 eV on average, and was up to about 1 eV too narrow in ionic ones."}, "notes": ["Whether the gap is direct is left open, since the calculated cell is nearly 4 copies of a smaller one, whose bands it folds together."], "values": {"band_gap_eV": 3.4, "gap_type": null, "least_direct_gap_eV": null, "band_gap_with_spin_orbit_eV": 3.4}, "structure": {"cell": {"a": 7.336, "b": 5.301, "c": 10.24, "beta": 92.39}, "sites": [["B", "2e", 0.0318, 0.25, 0.1989], ["B", "2e", 0.0452, 0.25, 0.6871], ["B", "2e", 0.2424, 0.25, 0.7965], ["B", "2e", 0.2439, 0.25, 0.9609], ["B", "2e", 0.2488, 0.25, 0.2963], ["B", "2e", 0.2492, 0.25, 0.4611], ["B", "2e", 0.4508, 0.25, 0.0633], ["B", "2e", 0.4498, 0.25, 0.5669], ["B", "4f", 0.0759, 0.0847, 0.0456], ["B", "4f", 0.0807, 0.0806, 0.5433], ["B", "4f", 0.1764, 0.5302, 0.6989], ["B", "4f", 0.1858, 0.5106, 0.1986], ["B", "4f", 0.3086, 0.5121, 0.0567], ["B", "4f", 0.3092, 0.5156, 0.5584], ["B", "4f", 0.4116, 0.0802, 0.7139], ["B", "4f", 0.4173, 0.0837, 0.2094], ["O", "2e", 0.6282, 0.25, 0.5032], ["O", "2e", 0.6314, 0.25, 0.0035], ["O", "2e", 0.8666, 0.25, 0.7429]], "relaxed_in": "r²SCAN", "starting_structure": "a calculated one from the Materials Project"}, "ground_state": {"method": "r²SCAN", "program": "dft", "energy_above_hull_meV_per_atom": 20, "band_gap_eV": 2.71, "magnetic_order": "none"}, "notes_on_the_results": {"notes": ["Spin–orbit coupling doesn't change the gap in r²SCAN on this structure, and so is taken not to change HSE06's."]}, "run_times": {"this_property": ["HSE06 single point with band energies (54 atoms, 30 k-points, bands at 9 k-points): 39 s on 16 vCPUs (AMD EPYC).", "r²SCAN+SOC single point with band energies (54 atoms, 24 k-points, with a search for the band edges over many further k-points): 22 s on 16 vCPUs (AMD EPYC).", "Together these used 16 vCPU-minutes.", "Of these, the runs added for a study of the band edges with spin–orbit coupling (methods run: r²SCAN+SOC) used 5.9 vCPU-minutes.", "A calculation may also rest on runs that weren't added for it."]}}